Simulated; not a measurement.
{"formula": "Ba8Au2In", "space_group": "C2/m", "property": "magnetic moments under pressure", "method": {"name": "r²SCAN, from cells of slightly less and more volume with the shape and atoms relaxed, at 0 K", "program": "dft", "known_error": "In our tests of r²SCAN on three strongly magnetic metals, the net moment's fall with pressure was within 12% of the measured one in two of them, but three times too small in YFe₂, and in 29 crystals whose d ln m/d ln V was 1 or more, another meta-GGA found no magnetic order in half, and typically differed by a factor of two in the rest."}, "notes": ["The values leave out spin–orbit coupling."], "caution": "Some of these results are doubtful; see the notes after them.", "structure": {"cell": {"a": 10.833, "b": 15.047, "c": 6.254, "beta": 103.31}, "sites": [["Ba", "4g", 0, 0.2492, 0], ["Ba", "4i", 0.3664, 0, 0.2089], ["Ba", "8j", 0.1857, 0.1332, 0.5927], ["Au", "4h", 0, 0.3183, 0.5], ["In", "2a", 0, 0, 0]], "relaxed_in": "r²SCAN", "starting_structure": "a calculated one from the Alexandria database"}, "values": {"log_moment_slope_with_log_volume": null, "hydrostatic_bulk_modulus_GPa": 15.4}, "ground_state": {"method": "r²SCAN", "program": "dft", "energy_above_hull_meV_per_atom": 82, "magnetic_order": "ferrimagnetic", "kind_of_order_is_decided_in_this_method": false}, "notes_on_the_results": {"notes": ["With 2% less and more volume (steps of 0.02 in ln V), and the shape and atoms relaxed, in the same magnetic order, the pressure changes by +0.32 and −0.29 GPa, which is a bulk modulus of 15.4 GPa. Each 1% of volume changes a by 0.33%, b by 0.19% and c by 0.47%, and the angles too.", "The moments are lost when squeezed, so no slope is given. From the squeezed cell to the stretched one, the integral of the spin density's size is 0.000, 0.093 and 0.152 μB per atom.", "Its elastic constants didn't settle whether the structure is mechanically stable, and these results are for it with its symmetry kept.", "The remaining notes are on the crystal's structure and ground state.", "DFT often gives a metal weak moments that the real one lacks, so this one's may not be real."]}, "run_times": {"this_property": ["r²SCAN relaxation in a fixed cell, 11 runs (11 atoms, 200 k-points, spin-polarised): from 3.2 min (2 steps) to 7.5 min (3 steps) on 16 vCPUs (Intel Xeon), summing to 54 min."]}}